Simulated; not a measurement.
{"material": "amorphous Si₀.₇P₀.₃O₂.₁₅ on 4H-SiC", "family": "amorphous insulators on GaN and silicon carbide", "design": {"channel": "4H-SiC", "host": "Si", "guest": "P", "share": 0.3, "nitrogen": 0}, "what": "one cell of amorphous Si₀.₇P₀.₃O₂.₁₅", "formula": "O73P10Si24", "method": "Quenched from the melt with the learned potential PET-MAD, which also gave the vibrations, and relaxed with its cell in r²SCAN (our DFT code). The gap with vibrations is from one snapshot, so its difference from the gap at rest is noisy. A gap is at Γ. It passes over one filled level for every 20 anions, and up to as many empty ones that are spread over fewer than ten atoms. The optical permittivity is from r²SCAN in VASP.", "check_against_measurements": {"summary": "Barriers for holes were compared with 18 photoemission values from three groups, mostly of simple oxides on GaN. A change of insulator within one group's values was 0.63 eV off, against 1.03 eV for predicting no change, but among the metal oxides alone it was hardly better than predicting no change. Barriers for electrons failed the same check (1.6 eV off, no better than no change), and oxynitrides, the interface's own dipole and the other properties are unchecked.", "properties": {"barrier for holes": {"bar": "missed, with an error in a change of 0.63 eV, where 0.5 was allowed and predicting no change gives 1.03", "least_change_taken_as_resolved": "0.65 eV"}}, "failed": {"barrier for electrons": "an error in a change of 1.63 eV, against a bar of 0.50 and 1.60 for predicting no change"}}, "known_limit": "Against 12 measured cases on GaN and SiC, ten of this method's conduction edges were within about 0.8 eV, as often high as low. MgO's was about 3 eV too low, and that of an oxide of Al and Ti 1.5 eV too high. So a change in the barrier for electrons between insulators was no better than predicting none.", "caveats": ["By our own rule, a cell is partly crystallised if its cations' strongest Bragg peak is over half a perfect crystal's. Glassy ones have 0.15 to 0.4 of it, and some lie between.", "The hybrid's gaps of these glasses can miss those of real films by about 2 eV either way. Silica's is 9.9 eV against a measured 8.9 (Afanas'ev and Stesmans, 2000), and MgO's barriers on GaN are 2.3 eV for holes and 0.1 for electrons, against a measured 1.2 and 2.8 (Supardan and colleagues, 2019)."], "quench_ps": 13.8, "partly_crystallised": false, "density_g_cm3": 2.239, "optical_permittivity_zz": 2.143, "gap_ev": {"r2scan": 5.382, "hse06": 6.5, "dielectric_dependent_pbe0": 9.536, "dielectric_dependent_pbe0_with_vibrations": 9.313}, "cations": {"P": {"anions_around": 4.0, "median_bond_angstrom": 1.563}, "Si": {"anions_around": 4.0, "median_bond_angstrom": 1.617}}, "largest_force_left_ev_angstrom": 0.03, "structure_from_learned_potential": {"lattice_angstrom": [[11.731, 0.0, 0.0], [0.0, 11.731, 0.0], [0.0, 0.0, 11.731]], "sites_fractional": [["Si", 0.9873, 0.506, 0.8279], ["Si", 0.9159, 0.4912, 0.5783], ["P", 0.9377, 0.8969, 0.1108], ["O", 0.1502, 0.9375, 0.5584], ["O", 0.5344, 0.2161, 0.3817], ["Si", 0.135, 0.3172, 0.7838], ["O", 0.412, 0.6396, 0.1704], ["Si", 0.0288, 0.3984, 0.3786], ["O", 0.3867, 0.0491, 0.3312], ["O", 0.1847, 0.2633, 0.9026], ["O", 0.0109, 0.2575, 0.7603], ["O", 0.9689, 0.6182, 0.908], ["O", 0.7879, 0.8945, 0.7217], ["O", 0.0653, 0.7513, 0.6355], ["O", 0.8864, 0.1807, 0.9309], ["O", 0.6169, 0.7581, 0.7264], ["O", 0.5411, 0.6921, 0.003], ["O", 0.95, 0.5399, 0.7002], ["O", 0.884, 0.5954, 0.4927], ["Si", 0.6382, 0.9876, 0.4798], ["O", 0.1754, 0.9903, 0.3461], ["Si", 0.8607, 0.6824, 0.9605], ["O", 0.4512, 0.4896, 0.024], ["O", 0.8977, 0.7961, 0.0381], ["O", 0.1728, 0.0664, 0.9704], ["O", 0.5666, 0.0772, 0.9672], ["Si", 0.953, 0.7746, 0.3387], ["Si", 0.3394, 0.6446, 0.5242], ["O", 0.9933, 0.0588, 0.4673], ["P", 0.0945, 0.586, 0.2262], ["P", 0.7126, 0.4986, 0.0781], ["O", 0.8363, 0.2022, 0.5516], ["O", 0.0753, 0.535, 0.1151], ["O", 0.8017, 0.418, 0.5924], ["O", 0.4608, 0.697, 0.576], ["O", 0.6077, 0.5488, 0.1489], ["P", 0.128, 0.8055, 0.5437], ["O", 0.3425, 0.1263, 0.8632], ["O", 0.2475, 0.7588, 0.5116], ["Si", 0.8927, 0.277, 0.8318], ["P", 0.331, 0.8251, 0.8899], ["O", 0.7755, 0.0019, 0.4798], ["O", 0.5254, 0.1289, 0.1762], ["O", 0.3398, 0.8297, 0.2869], ["P", 0.2601, 0.1715, 0.9581], ["P", 0.7155, 0.8213, 0.791], ["O", 0.722, 0.5812, 0.3436], ["Si", 0.5124, 0.1011, 0.3078], ["O", 0.1131, 0.4497, 0.8159], ["O", 0.6253, 0.2929, 0.5825], ["Si", 0.9332, 0.2556, 0.2749], ["O", 0.5495, 0.2987, 0.0356], ["O", 0.7793, 0.724, 0.8579], ["O", 0.9047, 0.3882, 0.3124], ["O", 0.0644, 0.9142, 0.0918], ["Si", 0.2945, 0.9606, 0.2829], ["Si", 0.5316, 0.2141, 0.5208], ["O", 0.6917, 0.6698, 0.5392], ["O", 0.7879, 0.6042, 0.0479], ["O", 0.3204, 0.0784, 0.6491], ["O", 0.4975, 0.9985, 0.7716], ["O", 0.0157, 0.419, 0.5141], ["O", 0.1093, 0.501, 0.3291], ["Si", 0.1898, 0.9531, 0.0472], ["O", 0.9902, 0.6653, 0.2626], ["Si", 0.3632, 0.0294, 0.7654], ["Si", 0.7573, 0.2917, 0.6198], ["O", 0.2938, 0.912, 0.793], ["O", 0.8741, 0.0047, 0.076], ["O", 0.7799, 0.2641, 0.7539], ["O", 0.7256, 0.1669, 0.0888], ["O", 0.5699, 0.0839, 0.5531], ["Si", 0.5855, 0.7466, 0.5894], ["O", 0.9234, 0.8742, 0.2389], ["P", 0.5017, 0.6043, 0.0808], ["P", 0.5302, 0.4019, 0.9534], ["O", 0.7698, 0.4024, 0.1294], ["Si", 0.8644, 0.1044, 0.4605], ["O", 0.902, 0.4073, 0.8793], ["Si", 0.3327, 0.6926, 0.274], ["O", 0.4041, 0.2535, 0.5548], ["O", 0.2856, 0.5404, 0.5829], ["O", 0.654, 0.8858, 0.8924], ["O", 0.0618, 0.2681, 0.3357], ["Si", 0.5405, 0.9634, 0.8982], ["O", 0.2713, 0.9828, 0.1494], ["O", 0.4319, 0.8932, 0.9523], ["Si", 0.8563, 0.1478, 0.0594], ["O", 0.2208, 0.2853, 0.6826], ["O", 0.2, 0.667, 0.2363], ["O", 0.2309, 0.8408, 0.979], ["O", 0.8517, 0.1611, 0.3341], ["O", 0.49, 0.3736, 0.8404], ["O", 0.6018, 0.0033, 0.3468], ["O", 0.9417, 0.2135, 0.1438], ["P", 0.7725, 0.6449, 0.4366], ["O", 0.0548, 0.8048, 0.424], ["O", 0.3175, 0.2059, 0.0621], ["Si", 0.129, 0.041, 0.4666], ["O", 0.3491, 0.7089, 0.8542], ["O", 0.5975, 0.8669, 0.5265], ["O", 0.8277, 0.7634, 0.3962], ["Si", 0.5904, 0.1695, 0.0652], ["O", 0.6516, 0.4668, 0.9582], ["O", 0.195, 0.1575, 0.4987], ["Si", 0.2842, 0.2005, 0.5948], ["O", 0.3711, 0.6299, 0.3868]]}, "structure_after_r2scan": {"lattice_angstrom": [[11.582, -0.011, -0.022], [-0.011, 11.446, -0.381], [-0.022, -0.381, 12.051]], "sites_fractional": [["Si", 0.991, 0.5158, 0.831], ["Si", 0.9251, 0.5041, 0.5884], ["P", 0.9335, 0.9018, 0.1112], ["O", 0.1533, 0.934, 0.5453], ["O", 0.5344, 0.2244, 0.3941], ["Si", 0.1357, 0.3144, 0.8004], ["O", 0.4147, 0.6476, 0.1638], ["Si", 0.0362, 0.4077, 0.3897], ["O", 0.3766, 0.0641, 0.3284], ["O", 0.1807, 0.2656, 0.9179], ["O", 0.0112, 0.2509, 0.774], ["O", 0.9723, 0.631, 0.916], ["O", 0.8028, 0.8784, 0.722], ["O", 0.0572, 0.7497, 0.6114], ["O", 0.8766, 0.1969, 0.94], ["O", 0.6144, 0.7601, 0.7169], ["O", 0.5476, 0.6963, 0.0058], ["O", 0.9656, 0.5568, 0.7082], ["O", 0.8853, 0.599, 0.5003], ["Si", 0.6335, 0.9899, 0.4773], ["O", 0.1679, 0.9949, 0.341], ["Si", 0.8518, 0.6867, 0.9561], ["O", 0.4507, 0.4917, 0.0164], ["O", 0.8752, 0.8083, 0.0341], ["O", 0.1611, 0.0665, 0.9831], ["O", 0.562, 0.0771, 0.9777], ["Si", 0.9483, 0.7699, 0.3231], ["Si", 0.3396, 0.6321, 0.5058], ["O", 0.9911, 0.059, 0.4702], ["P", 0.0978, 0.5755, 0.2256], ["P", 0.7165, 0.4975, 0.0728], ["O", 0.8321, 0.2108, 0.5454], ["O", 0.0891, 0.4974, 0.1263], ["O", 0.8125, 0.4282, 0.6131], ["O", 0.4561, 0.6949, 0.5674], ["O", 0.6103, 0.551, 0.1435], ["P", 0.1247, 0.7996, 0.5251], ["O", 0.3264, 0.115, 0.8666], ["O", 0.2431, 0.7465, 0.4941], ["Si", 0.8888, 0.2804, 0.8362], ["P", 0.3319, 0.8166, 0.8778], ["O", 0.7726, 0.0019, 0.4688], ["O", 0.5272, 0.1337, 0.1878], ["O", 0.3399, 0.8346, 0.2901], ["P", 0.2539, 0.1685, 0.9659], ["P", 0.7188, 0.8157, 0.7849], ["O", 0.7257, 0.5528, 0.35], ["Si", 0.5078, 0.1083, 0.3142], ["O", 0.1158, 0.4527, 0.8285], ["O", 0.6258, 0.31, 0.5923], ["Si", 0.9405, 0.2595, 0.2826], ["O", 0.5451, 0.302, 0.0518], ["O", 0.77, 0.7127, 0.8518], ["O", 0.9081, 0.3931, 0.3285], ["O", 0.063, 0.898, 0.0896], ["Si", 0.2893, 0.9652, 0.2796], ["Si", 0.5325, 0.2251, 0.5295], ["O", 0.69, 0.6727, 0.5294], ["O", 0.7849, 0.6065, 0.0399], ["O", 0.3239, 0.0738, 0.6517], ["O", 0.4996, 0.0037, 0.775], ["O", 0.0251, 0.4283, 0.5226], ["O", 0.1062, 0.5174, 0.3403], ["Si", 0.186, 0.9476, 0.0453], ["O", 0.9887, 0.6609, 0.239], ["Si", 0.3619, 0.0233, 0.7639], ["Si", 0.7598, 0.3005, 0.6264], ["O", 0.2997, 0.8969, 0.7799], ["O", 0.8845, 0.0183, 0.0821], ["O", 0.7804, 0.2599, 0.7524], ["O", 0.7249, 0.1717, 0.0996], ["O", 0.5738, 0.0933, 0.5556], ["Si", 0.5817, 0.7481, 0.5821], ["O", 0.9174, 0.8759, 0.2344], ["P", 0.5052, 0.6086, 0.0772], ["P", 0.5282, 0.3891, 0.9589], ["O", 0.7824, 0.4083, 0.1238], ["Si", 0.8628, 0.1071, 0.4555], ["O", 0.897, 0.4201, 0.8721], ["Si", 0.3348, 0.6938, 0.2705], ["O", 0.4034, 0.2574, 0.5682], ["O", 0.2891, 0.5207, 0.5487], ["O", 0.6606, 0.8922, 0.8833], ["O", 0.0716, 0.2741, 0.3409], ["Si", 0.5418, 0.9651, 0.8954], ["O", 0.2691, 0.9734, 0.1476], ["O", 0.4338, 0.8883, 0.9403], ["Si", 0.8569, 0.163, 0.0654], ["O", 0.2238, 0.28, 0.7028], ["O", 0.2015, 0.6639, 0.2314], ["O", 0.2291, 0.841, 0.9624], ["O", 0.8604, 0.1588, 0.3324], ["O", 0.4877, 0.3414, 0.8518], ["O", 0.5886, 0.0014, 0.3504], ["O", 0.9463, 0.2276, 0.1503], ["P", 0.7746, 0.6342, 0.4344], ["O", 0.0527, 0.8004, 0.4073], ["O", 0.3211, 0.2029, 0.0644], ["Si", 0.1277, 0.0413, 0.4654], ["O", 0.3492, 0.6941, 0.847], ["O", 0.5925, 0.8707, 0.5261], ["O", 0.8252, 0.7498, 0.3821], ["Si", 0.5879, 0.1712, 0.0786], ["O", 0.653, 0.452, 0.9581], ["O", 0.1951, 0.1583, 0.5096], ["Si", 0.2858, 0.1993, 0.6065], ["O", 0.3802, 0.6272, 0.3722]]}, "run_times": ["r²SCAN and HSE06 on the channel's crystal in our DFT code (8 atoms): 8 s on 16 vCPUs (Intel Xeon).", "melt, quench and vibrations of the glass with PET-MAD, 6 runs (107 atoms): 1,689 to 2,292 s each on 4 vCPUs (AMD EPYC).", "r²SCAN relaxation of the glass in our DFT code, 6 runs (107 atoms): 137 to 376 s each on 16 vCPUs (AMD EPYC).", "levels of the glass in our DFT code, once with HSE06 and twice with dielectric-dependent PBE0, 6 runs (107 atoms): 205 to 397 s each on 16 vCPUs (AMD EPYC, Intel Xeon).", "melt and quench of the insulator on the channel with PET-MAD, 10 runs (284 atoms): 713 to 10,045 s each on 16 vCPUs (AMD EPYC, Intel Xeon).", "r²SCAN relaxation of the stack in our DFT code, 10 runs (380 atoms): 140 to 341 s each on 16 vCPUs (AMD EPYC, Intel Xeon)."]}